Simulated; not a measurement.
{"formula": "C10H6N6O3", "space_group": "P-1", "property": "relaxed structure and formation energy", "method": {"name": "r²SCAN+rVV10", "program": "dft", "known_error": "On molecular and organic crystals with hydrogen in our tests, none with a Hubbard U, it put 14 formation energies 0.1 eV per atom below their measured enthalpies, and made volumes 5% too small, on average. Its competing phases and elements may have used any of our builds. Put on one zero, their energies agreed within 0.13 meV per atom in nine of ten, but about one magnetic run in fifty ended in another state."}, "notes": ["The hull is built from a list of measured and predicted phases of these elements, in the same method. Most of those were relaxed by a learned potential and then loosely by DFT, which in a few left the potential's cell as it was.", "The formation energy leaves out zero-point energy, which matters with so much hydrogen.", "The cohesive energy is relative to free atoms, and not to free molecules.", "An organic compound can lie far above the hull and still keep, since its bonds change only over high barriers.", "The groups are judged by their atoms' distances, and leave out bonds to metals.", "A label such as C1 counts that element's sites, in the structure's order.", "The formation energy is relative to graphite, H₂ molecules, O₂ molecules and N₂ molecules.", "Our list of phases has no other structure of this formula, so none was compared.", "In a crystal of molecules, the gap in r²SCAN+rVV10 was typically 35 to 45% narrower than by G₀W₀ in our tests."], "structure": {"cell": {"a": 5.549, "b": 5.42, "c": 17.354, "alpha": 89.04, "beta": 93.35, "gamma": 90.47}, "sites": [["C", "2i", 0.0352, 0.4897, 0.1744], ["C", "2i", 0.1081, 0.4687, 0.0997], ["C", "2i", 0.1519, 0.6524, 0.2254], ["C", "2i", 0.2197, 0.452, 0.5844], ["C", "2i", 0.2943, 0.6165, 0.0747], ["C", "2i", 0.3378, 0.8011, 0.2011], ["C", "2i", 0.3574, 0.1265, 0.3], ["C", "2i", 0.406, 0.7839, 0.1249], ["C", "2i", 0.4472, 0.7566, 0.6635], ["C", "2i", 0.4519, 0.5444, 0.6122], ["H", "2i", 0.0202, 0.3373, 0.0608], ["H", "2i", 0.0442, 0.5225, 0.5967], ["H", "2i", 0.1112, 0.6241, 0.8064], ["H", "2i", 0.1039, 0.6621, 0.2848], ["H", "2i", 0.1648, 0.1483, 0.3031], ["H", "2i", 0.3493, 0.6098, 0.0161], ["O", "2i", 0.2922, 0.1278, 0.9569], ["O", "2i", 0.3542, 0.5487, 0.403], ["O", "2i", 0.4078, 0.8359, 0.8841], ["N", "2i", 0.2225, 0.2573, 0.541], ["N", "2i", 0.2391, 0.0908, 0.5041], ["N", "2i", 0.2418, 0.8605, 0.6873], ["N", "2i", 0.2982, 0.0308, 0.7367], ["N", "2i", 0.4165, 0.0487, 0.9069], ["N", "2i", 0.4568, 0.961, 0.2548]], "relaxed_in": "r²SCAN+rVV10", "before_relaxation": {"source": "a measured one from the Crystallography Open Database", "space_group": "P-1", "cell": {"a": 5.61, "b": 5.738, "c": 17.846, "alpha": 91.35, "beta": 92.01, "gamma": 92.29}, "sites": [["C", "2i", 0.0412, 0.4991, 0.1744], ["C", "2i", 0.1131, 0.4818, 0.102], ["C", "2i", 0.1541, 0.6587, 0.2236], ["C", "2i", 0.225, 0.4579, 0.5886], ["C", "2i", 0.294, 0.6272, 0.0771], ["C", "2i", 0.3341, 0.8067, 0.2008], ["C", "2i", 0.3577, 0.1327, 0.2967], ["C", "2i", 0.4014, 0.7911, 0.1265], ["C", "2i", 0.4519, 0.7542, 0.6671], ["C", "2i", 0.4537, 0.5461, 0.6165], ["H", "2i", 0.039, 0.3708, 0.0692], ["H", "2i", 0.073, 0.516, 0.5984], ["H", "2i", 0.0837, 0.5969, 0.8097], ["H", "2i", 0.108, 0.6665, 0.2731], ["H", "2i", 0.2, 0.148, 0.2994], ["H", "2i", 0.3427, 0.6149, 0.028], ["O", "2i", 0.2887, 0.1202, 0.951], ["O", "2i", 0.356, 0.5404, 0.3992], ["O", "2i", 0.4212, 0.8415, 0.8826], ["N", "2i", 0.2284, 0.2692, 0.5455], ["N", "2i", 0.2436, 0.1081, 0.5092], ["N", "2i", 0.2492, 0.8539, 0.6893], ["N", "2i", 0.3056, 0.0227, 0.7375], ["N", "2i", 0.4201, 0.0448, 0.9039], ["N", "2i", 0.4519, 0.97, 0.2534]]}}, "values": {"formation_energy_eV_per_atom": 0.056, "energy_above_hull_meV_per_atom": 475, "cohesive_energy_eV_per_atom": 5.08, "band_gap_eV": 2.23, "gap_is_direct": false, "least_direct_gap_eV": 2.3, "density_g_per_cm3": 1.65, "volume_Å3_per_atom": 10.42, "magnetic_order": "none", "covalent_groups_of_non_metals_per_formula_unit": {"C10H6N6O3": 1}, "dimensions_of_bonding": 0, "is_polar": false, "nearest_neighbours_Å": {"C–H": 1.08, "N–N": 1.12, "O–N": 1.23, "C–O": 1.24, "C–N": 1.31}, "neighbours": {"C1, C2, C3 and C5": "1 H at 1.08 Å and 2 C at 1.38 to 1.39 Å (C–C–C 120 to 121°)", "C4 and C7": "1 H at 1.08 Å, 1 N at 1.31 to 1.34 Å and 1 C at 1.38 to 1.44 Å (N–C–C 104 to 116°)", "C6, C8 and C9": "2 C at 1.38 to 1.47 Å and 1 N at 1.36 to 1.46 Å", "C10": "1 O at 1.24 Å and 2 C at 1.44 and 1.47 Å", "H1, H2, H3, H4, H5 and H6": "1 C at 1.08 Å", "O1 and O3": "1 N at 1.23 Å", "O2": "1 C at 1.24 Å", "N1": "1 N at 1.12 Å and 1 C at 1.31 Å (N–N–C 176°)", "N2": "1 N at 1.12 Å", "N3": "1 N at 1.29 Å and 1 C at 1.36 Å (N–N–C 110°)", "N4": "2 N at 1.29 and 1.36 Å (107° apart)", "N5": "2 O at 1.23 Å (124° apart) and 1 C at 1.46 Å", "N6": "2 C at 1.34 and 1.41 Å and 1 N at 1.36 Å"}, "lowest_mixture_of_other_formulas": [{"formula": "C", "share_of_atoms": 0.355}, {"formula": "NH4HCO3", "space_group": "Pccn", "share_of_atoms": 0.3, "formation_energy_eV_per_atom": -0.965, "structure_is_from": "the Materials Project"}, {"formula": "N2", "space_group": "P4_2/mnm", "share_of_atoms": 0.18, "formation_energy_eV_per_atom": -0.047, "structure_is_from": "the Materials Project"}, {"formula": "NH4CH2O2N", "space_group": "Ibam", "share_of_atoms": 0.165, "formation_energy_eV_per_atom": -0.731, "structure_is_from": "the Materials Project"}], "energy_above_that_mixture_meV_per_atom": 475}, "measured": ["Measured at 295 K: a = 5.610 Å, b = 5.738 Å, c = 17.846 Å, α = 91.35°, β = 92.01° and γ = 92.29° (Shafran et al., ACS omega, 2022; COD 4519354). The relaxed volume is 9.2% smaller. In the measured cell, the relaxed fractional coordinates put every atom but H within 0.14 Å of its measured place, and every H within 0.26 Å. A measured place of H is often rough, above all where it was found with X-rays, which hardly see H and put it too near the atom that it is bonded to."], "notes_on_the_results": {"notes": ["DFT reaches this structure both by itself and after a learned potential has taken the relaxation's first steps. No distortion of lower symmetry was looked for, except any that an order of spins or orbitals brings, so the crystal may be unstable against one.", "Its volume ends 9% smaller than in the measured structure from which it began. The calculation leaves out thermal and zero-point expansion.", "The strongest bonds, judged by their lengths, form separate C₁₀H₆O₃N₆ groups, and the shortest contact between those is H–H at 2.17 Å. Between atoms other than H it is N–N at 2.82 Å.", "No moments survive from a start with parallel spins.", "The band gap is indirect, from the zone-boundary point k = (0, 0.5, 0) to a point near k = (0.47, 0.44, −0.51). The least direct gap lies at the zone-boundary point k = (0, 0.5, 0.5). Here k is in the reciprocal axes of the conventional cell."]}, "run_times": {"relaxation_and_ground_state": ["The learned potential PET-MAD, first guess at the structure, which DFT may not use (50 atoms): 36 s on 4 vCPUs (AMD EPYC).", "r²SCAN+rVV10 single point, 2 runs (50 atoms, 16 k-points, spin-polarised): 21 to 28 s each on 16 vCPUs (Intel Xeon).", "r²SCAN+rVV10 relaxation, 5 runs (50 atoms): from 18 s (18 k-points, 2 steps) to 44 s (16 k-points, 16 steps) on 16 vCPUs (Intel Xeon), summing to 2.6 min.", "r²SCAN+rVV10 single point with band energies, 3 runs (50 atoms, 18 k-points): from 21 s (bands at 30 k-points) to 35 s (bands at 76 k-points) on 16 vCPUs (Intel Xeon), summing to 82 s.", "Together these used 79 vCPU-minutes."]}}